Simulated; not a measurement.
{"formula": "C20H28CoNa2O26", "space_group": "P-1", "property": "band gap and magnetic moments under pressure", "method": {"name": "r²SCAN+U+rVV10 (U = 2.3 eV on Co), from cells of slightly less and more volume with the shape and atoms relaxed, at 0 K", "program": "dft", "known_error": "In our tests of r²SCAN on nine mostly stiff crystals without moments, the gap's dE/d ln V was on average 1.0 eV from the measured one and its dE/dP 7 meV per GPa, though a soft crystal's error per GPa can be many times that, and those tests say nothing of a magnet's slopes."}, "notes": ["Its molecules, chains or layers are only weakly bound to one another, so the modulus, and any slope per GPa, is rough.", "The remaining notes are on the crystal's structure and ground state.", "In our tests on oxides, the gap in r²SCAN with a U missed measured ones by 0.5 eV on average, and was about as often too wide as too narrow.", "r²SCAN+U+rVV10 can choose the wrong magnetic order, or give one to a crystal that really has none.", "With a U, an order of the d orbitals can distort a crystal far more than it really does."], "caution": "Some of these results are doubtful; see the notes after them.", "structure": {"cell": {"a": 7, "b": 10.229, "c": 10.647, "alpha": 86.66, "beta": 71.75, "gamma": 78.1}, "sites": [["Na", "2i", 0.3179, 0.6727, 1], ["Co", "1a", 0, 0, 0], ["H", "2i", 0.0364, 0.1601, 0.5019], ["H", "2i", 0.0409, 0.0611, 0.7399], ["H", "2i", 0.0606, 0.2265, 0.0773], ["H", "2i", 0.1227, 0.4982, 0.7484], ["H", "2i", 0.1391, 0.2243, 0.9212], ["H", "2i", 0.2125, 0.9368, 0.7403], ["H", "2i", 0.2377, 0.3994, 0.0766], ["H", "2i", 0.2928, 0.0646, 0.2543], ["H", "2i", 0.3122, 0.3985, 0.9235], ["H", "2i", 0.3337, 0.9388, 0.0772], ["H", "2i", 0.3704, 0.5013, 0.2674], ["H", "2i", 0.4091, 0.9394, 0.9215], ["H", "2i", 0.4585, 0.9377, 0.2552], ["H", "2i", 0.4637, 0.8415, 0.504], ["C", "2i", 0.0388, 0.2784, 0.3286], ["C", "2i", 0.1089, 0.6131, 0.5781], ["C", "2i", 0.1321, 0.722, 0.3431], ["C", "2i", 0.1775, 0.4988, 0.6417], ["C", "2i", 0.1812, 0.6141, 0.4383], ["C", "2i", 0.3115, 0.3853, 0.5776], ["C", "2i", 0.3152, 0.5006, 0.3742], ["C", "2i", 0.3628, 0.2754, 0.6706], ["C", "2i", 0.3831, 0.3861, 0.4378], ["C", "2i", 0.4692, 0.7204, 0.6575], ["O", "2i", 0.0197, 0.8373, 0.3894], ["O", "2i", 0.0311, 0.2019, 0.9986], ["O", "2i", 0.093, 0.3025, 0.2082], ["O", "2i", 0.0961, 0.9977, 0.7981], ["O", "2i", 0.1035, 0.1664, 0.3752], ["O", "2i", 0.1975, 0.6999, 0.224], ["O", "2i", 0.2974, 0.2992, 0.7914], ["O", "2i", 0.3032, 0.9122, 0.9986], ["O", "2i", 0.3272, 0.4372, 0.0004], ["O", "2i", 0.4047, 0.0005, 0.1954], ["O", "2i", 0.4047, 0.8365, 0.6122], ["O", "2i", 0.4109, 0.6964, 0.7758], ["O", "2i", 0.4701, 0.1625, 0.6233]], "relaxed_in": "r²SCAN+U+rVV10 (U = 2.3 eV on Co)", "starting_structure": "a measured one from the Crystallography Open Database"}, "values": {"gap_slope_with_pressure_meV_per_GPa": null, "gap_slope_with_log_volume_eV": null, "least_direct_gap_slope_with_log_volume_eV": null, "log_moment_slope_with_log_volume": null, "hydrostatic_bulk_modulus_GPa": 18.8}, "ground_state": {"method": "r²SCAN+U+rVV10", "program": "dft", "energy_above_hull_meV_per_atom": 89, "band_gap_eV": 2.02, "magnetic_order": "ferromagnetic", "kind_of_order_is_decided_in_this_method": false}, "notes_on_the_results": {"notes": ["With 2% less and more volume (steps of 0.02 in ln V), and the shape and atoms relaxed, in the same magnetic order, the pressure changes by +0.39 and −0.36 GPa, which is a bulk modulus of 18.8 GPa. Each 1% of volume changes a by 0.74%, b by 0.23% and c by 0.28%, and the angles too.", "The r²SCAN+U+rVV10 gap changes by −101 meV when squeezed and by +122 meV when stretched. Those make no single slope. The squeezed side alone gives a dE/d ln V of 5.07 eV and the stretched side 6.09, and neither counts as a result.", "The least direct gap changes by −100 meV when squeezed and by +122 meV when stretched. Those make no single slope. The squeezed side alone gives a dE/d ln V of 5.01 eV and the stretched side 6.09, and neither counts as a result.", "The moments are too weak for a slope, at 0.040 μB per atom. From the squeezed cell to the stretched one, the integral of the spin density's size is 0.040, 0.040 and 0.040 μB per atom.", "Its elastic constants didn't settle whether the structure is mechanically stable, and these results are for it with its symmetry kept.", "The remaining notes are on the crystal's structure and ground state.", "Its volume ends 6% smaller than in the measured structure from which it began. The calculation leaves out thermal and zero-point expansion.", "The crystal's relaxation began in space group C2/m with 77 atoms in the primitive cell, and didn't keep that symmetry.", "The magnetic order is undecided, since the lowest states are too close to rank with confidence. The spins lie 7.0 Å or more apart and hardly couple, so they would be paramagnetic at all but the lowest temperatures."]}, "run_times": {"this_property": ["r²SCAN+U+rVV10 relaxation in a fixed cell, 11 runs (77 atoms, 60 k-points, spin-polarised): from 92 s (1 step) to 6.7 min (9 steps) on 16 vCPUs (AMD EPYC), summing to 54 min.", "r²SCAN+U+rVV10 single point with band energies, 3 runs (77 atoms, 60 k-points, bands at 37 k-points, spin-polarised): 88 s to 1.7 min each on 16 vCPUs (AMD EPYC), summing to 4.8 min.", "Together these used 16 vCPU-hours."]}}